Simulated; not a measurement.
{"material": "amorphous Ti₀.₇Y₀.₃O₁.₈₅ on GaN", "family": "amorphous insulators on GaN and silicon carbide", "design": {"channel": "GaN", "host": "Ti", "guest": "Y", "share": 0.3, "nitrogen": 0}, "what": "one cell of amorphous Ti₀.₇Y₀.₃O₁.₈₅", "formula": "Ti24Y10O63", "method": "Quenched from the melt with the learned potential PET-MAD, which also gave the vibrations, and relaxed with its cell in r²SCAN (our DFT code). The gap with vibrations is from one snapshot, so its difference from the gap at rest is noisy. A gap is at Γ. It passes over one filled level for every 20 anions, and up to as many empty ones that are spread over fewer than ten atoms. Our DFT code is version 0.2.0, and VASP is version 6.6.1, in our patched build r10. PET-MAD gives forces in two ways, as the gradient of its energy and by a quicker direct prediction, which needn't agree with it. This cell was quenched with the gradient, and the glasses in the method's own check against measurements with the direct forces. The optical permittivity is from r²SCAN in VASP.", "check_against_measurements": {"summary": "Barriers for holes were compared with 18 photoemission values from three groups, mostly of simple oxides on GaN. A change of insulator within one group's values was 0.63 eV off, against 1.03 eV for predicting no change, but among the metal oxides alone it was hardly better than predicting no change. Barriers for electrons failed the same check (1.6 eV off, no better than no change), and oxynitrides, the interface's own dipole and the other properties are unchecked.", "properties": {"barrier for holes": {"bar": "missed, with an error in a change of 0.63 eV, where 0.5 was allowed and predicting no change gives 1.03", "least_change_taken_as_resolved": "0.65 eV"}}, "failed": {"barrier for electrons": "an error in a change of 1.63 eV, against a bar of 0.50 and 1.60 for predicting no change"}}, "known_limit": "Against 12 measured cases on GaN and SiC, ten of this method's conduction edges were within about 0.8 eV, as often high as low. MgO's was about 3 eV too low, and that of an oxide of Al and Ti 1.5 eV too high. So a change in the barrier for electrons between insulators was no better than predicting none.", "caveats": ["By our own rule, a cell is partly crystallised if its cations' strongest Bragg peak is over half a perfect crystal's. Glassy ones have 0.15 to 0.4 of it, and some lie between.", "The hybrid's gaps of these glasses can miss those of real films by about 2 eV either way. Silica's is 9.9 eV against a measured 8.9 (Afanas'ev and Stesmans, 2000), and MgO's barriers on GaN are 2.3 eV for holes and 0.1 for electrons, against a measured 1.2 and 2.8 (Supardan and colleagues, 2019)."], "quench_ps": 14.4, "partly_crystallised": false, "density_g_cm3": 4.022, "optical_permittivity_zz": 4.396, "gap_ev": {"r2scan": 3.442, "hse06": 4.666, "dielectric_dependent_pbe0": 5.215, "dielectric_dependent_pbe0_with_vibrations": 5.107}, "cations": {"Ti": {"anions_around": 5.292, "median_bond_angstrom": 1.926}, "Y": {"anions_around": 7.4, "median_bond_angstrom": 2.335}}, "largest_force_left_ev_angstrom": 0.021, "structure_from_learned_potential": {"lattice_angstrom": [[10.809, 0.0, 0.0], [0.0, 10.809, 0.0], [0.0, 0.0, 10.809]], "sites_fractional": [["O", 0.0764, 0.5344, 0.1128], ["Ti", 0.8685, 0.0835, 0.2163], ["Ti", 0.7138, 0.3254, 0.5556], ["Ti", 0.1677, 0.8923, 0.6438], ["O", 0.7067, 0.9399, 0.7214], ["O", 0.4767, 0.0994, 0.0481], ["O", 0.518, 0.0955, 0.7957], ["Ti", 0.6422, 0.0855, 0.4195], ["O", 0.3385, 0.6053, 0.1544], ["Y", 0.54, 0.5755, 0.0755], ["O", 0.6957, 0.6539, 0.9677], ["O", 0.7696, 0.3787, 0.7105], ["Ti", 0.1532, 0.0468, 0.9739], ["O", 0.6052, 0.8087, 0.4359], ["O", 0.2425, 0.2764, 0.6818], ["O", 0.2129, 0.139, 0.0986], ["O", 0.6137, 0.8919, 0.9776], ["Y", 0.728, 0.667, 0.3735], ["O", 0.7323, 0.5949, 0.7156], ["O", 0.7378, 0.1567, 0.9152], ["O", 0.8006, 0.0225, 0.3936], ["Ti", 0.465, 0.9888, 0.9207], ["O", 0.8134, 0.9436, 0.1471], ["Ti", 0.0093, 0.7742, 0.9308], ["O", 0.0778, 0.4233, 0.4554], ["Y", 0.6447, 0.7608, 0.7978], ["Ti", 0.9277, 0.3908, 0.3867], ["O", 0.0059, 0.0064, 0.5827], ["O", 0.2958, 0.996, 0.9005], ["Y", 0.6191, 0.2519, 0.0432], ["O", 0.3699, 0.7527, 0.3956], ["O", 0.6686, 0.7241, 0.1876], ["O", 0.4444, 0.8162, 0.835], ["O", 0.5923, 0.4177, 0.9146], ["Y", 0.0387, 0.2036, 0.63], ["Ti", 0.7399, 0.8161, 0.0651], ["O", 0.8771, 0.1037, 0.7495], ["O", 0.0238, 0.0038, 0.3219], ["O", 0.3746, 0.2422, 0.4328], ["Ti", 0.6099, 0.4682, 0.7551], ["O", 0.1549, 0.6487, 0.3218], ["O", 0.9557, 0.2855, 0.2662], ["O", 0.7366, 0.4539, 0.4283], ["Ti", 0.8942, 0.9246, 0.7145], ["Ti", 0.9289, 0.9058, 0.4426], ["Ti", 0.4714, 0.8964, 0.4046], ["Ti", 0.8961, 0.5244, 0.7224], ["O", 0.5022, 0.6091, 0.7253], ["O", 0.9602, 0.5967, 0.5937], ["Ti", 0.1647, 0.0205, 0.4206], ["O", 0.0522, 0.8624, 0.7708], ["O", 0.2646, 0.7594, 0.6627], ["O", 0.9235, 0.721, 0.0848], ["O", 0.2535, 0.0268, 0.5956], ["O", 0.3862, 0.5788, 0.9337], ["Y", 0.1519, 0.6196, 0.5352], ["Ti", 0.6927, 0.0974, 0.7551], ["O", 0.1168, 0.8406, 0.4878], ["O", 0.0772, 0.9013, 0.0158], ["O", 0.693, 0.4405, 0.1522], ["O", 0.1741, 0.6913, 0.9258], ["O", 0.0211, 0.3859, 0.7342], ["O", 0.6243, 0.2534, 0.401], ["Ti", 0.229, 0.5679, 0.0207], ["Y", 0.413, 0.1768, 0.6197], ["Ti", 0.9112, 0.1877, 0.9196], ["O", 0.7394, 0.1776, 0.1929], ["O", 0.5083, 0.015, 0.5228], ["O", 0.9157, 0.3437, 0.9762], ["O", 0.306, 0.4994, 0.4481], ["O", 0.0777, 0.1568, 0.8594], ["O", 0.9111, 0.7682, 0.3431], ["O", 0.2058, 0.4052, 0.9535], ["O", 0.1388, 0.1869, 0.447], ["O", 0.6765, 0.1564, 0.5964], ["O", 0.9005, 0.5406, 0.2787], ["Ti", 0.2373, 0.337, 0.4108], ["Ti", 0.361, 0.6737, 0.7908], ["Ti", 0.013, 0.6584, 0.2378], ["Y", 0.3753, 0.1549, 0.2255], ["O", 0.2396, 0.3326, 0.2486], ["O", 0.9669, 0.1243, 0.0664], ["O", 0.4938, 0.3213, 0.1933], ["O", 0.2402, 0.5375, 0.7163], ["O", 0.5268, 0.5479, 0.3094], ["O", 0.5481, 0.361, 0.6383], ["Ti", 0.6059, 0.3969, 0.2932], ["Ti", 0.349, 0.6084, 0.3253], ["O", 0.8532, 0.8314, 0.5801], ["Ti", 0.1832, 0.3984, 0.7809], ["O", 0.3017, 0.9934, 0.3353], ["Y", 0.0909, 0.3088, 0.1111], ["Y", 0.8548, 0.5292, 0.0389], ["O", 0.5446, 0.0176, 0.297], ["O", 0.9448, 0.6005, 0.8649], ["O", 0.8516, 0.8397, 0.8743], ["O", 0.8779, 0.2805, 0.5144]]}, "structure_after_r2scan": {"lattice_angstrom": [[10.7, 0.061, -0.273], [0.061, 10.801, 0.161], [-0.273, 0.161, 10.89]], "sites_fractional": [["O", 0.0745, 0.5343, 0.112], ["Ti", 0.8679, 0.0898, 0.2171], ["Ti", 0.7123, 0.3291, 0.551], ["Ti", 0.1664, 0.8908, 0.6475], ["O", 0.7032, 0.9359, 0.7115], ["O", 0.4762, 0.0996, 0.0469], ["O", 0.5149, 0.0897, 0.7952], ["Ti", 0.642, 0.0845, 0.4262], ["O", 0.3338, 0.62, 0.1543], ["Y", 0.5368, 0.5947, 0.0836], ["O", 0.694, 0.6598, 0.974], ["O", 0.7768, 0.3869, 0.6987], ["Ti", 0.1541, 0.0426, 0.9762], ["O", 0.6085, 0.8057, 0.4365], ["O", 0.247, 0.2688, 0.6945], ["O", 0.2137, 0.1356, 0.1005], ["O", 0.6242, 0.9019, 0.9706], ["Y", 0.7328, 0.667, 0.3775], ["O", 0.7343, 0.6036, 0.7154], ["O", 0.7336, 0.1594, 0.9106], ["O", 0.7989, 0.0258, 0.3924], ["Ti", 0.4657, 0.9889, 0.9258], ["O", 0.8164, 0.9472, 0.1509], ["Ti", 0.0115, 0.7721, 0.9272], ["O", 0.0782, 0.4237, 0.4549], ["Y", 0.6407, 0.7623, 0.8017], ["Ti", 0.927, 0.385, 0.3842], ["O", 0.0043, 0.0057, 0.5864], ["O", 0.2921, 0.9958, 0.9003], ["Y", 0.6129, 0.2579, 0.0333], ["O", 0.3706, 0.7502, 0.3994], ["O", 0.6656, 0.7348, 0.1909], ["O", 0.4396, 0.8057, 0.8594], ["O", 0.6068, 0.4155, 0.8958], ["Y", 0.0408, 0.2019, 0.6351], ["Ti", 0.7456, 0.8187, 0.0714], ["O", 0.8734, 0.0975, 0.7514], ["O", 0.0209, 0.0116, 0.3256], ["O", 0.3777, 0.2405, 0.4322], ["Ti", 0.6137, 0.4743, 0.7422], ["O", 0.1555, 0.6487, 0.3226], ["O", 0.9553, 0.2827, 0.2644], ["O", 0.7398, 0.454, 0.4225], ["Ti", 0.8908, 0.9224, 0.7096], ["Ti", 0.9316, 0.9039, 0.4424], ["Ti", 0.4717, 0.8958, 0.4073], ["Ti", 0.9003, 0.5281, 0.722], ["O", 0.4987, 0.613, 0.7332], ["O", 0.9645, 0.6006, 0.5947], ["Ti", 0.1669, 0.0245, 0.4238], ["O", 0.0531, 0.8603, 0.7724], ["O", 0.2628, 0.7547, 0.6676], ["O", 0.9195, 0.7226, 0.0835], ["O", 0.2561, 0.0224, 0.6006], ["O", 0.3853, 0.5608, 0.9418], ["Y", 0.1569, 0.6162, 0.5362], ["Ti", 0.6902, 0.0914, 0.7551], ["O", 0.1161, 0.8438, 0.4885], ["O", 0.081, 0.8947, 0.017], ["O", 0.6866, 0.4472, 0.1448], ["O", 0.1788, 0.6868, 0.9205], ["O", 0.0245, 0.3851, 0.7341], ["O", 0.6281, 0.2522, 0.3936], ["Ti", 0.2263, 0.5631, 0.0248], ["Y", 0.4122, 0.1728, 0.6204], ["Ti", 0.9066, 0.1875, 0.9191], ["O", 0.737, 0.1849, 0.1843], ["O", 0.509, 0.0093, 0.5252], ["O", 0.9112, 0.3439, 0.9722], ["O", 0.3093, 0.4963, 0.4475], ["O", 0.0746, 0.1562, 0.8631], ["O", 0.9142, 0.767, 0.3426], ["O", 0.2018, 0.4, 0.96], ["O", 0.142, 0.1896, 0.456], ["O", 0.6677, 0.1609, 0.5997], ["O", 0.8984, 0.5396, 0.2745], ["Ti", 0.2383, 0.3373, 0.4077], ["Ti", 0.3568, 0.6679, 0.8042], ["Ti", 0.0086, 0.6587, 0.2366], ["Y", 0.3794, 0.1564, 0.2264], ["O", 0.239, 0.3339, 0.2469], ["O", 0.9646, 0.1239, 0.0677], ["O", 0.4908, 0.3228, 0.183], ["O", 0.2433, 0.5301, 0.7185], ["O", 0.5255, 0.5468, 0.303], ["O", 0.5514, 0.3699, 0.6217], ["Ti", 0.6063, 0.3962, 0.2836], ["Ti", 0.3457, 0.6104, 0.326], ["O", 0.8525, 0.8313, 0.5727], ["Ti", 0.1882, 0.3923, 0.7873], ["O", 0.3008, 0.997, 0.3402], ["Y", 0.0879, 0.3048, 0.1084], ["Y", 0.8512, 0.5276, 0.0358], ["O", 0.5427, 0.0192, 0.3013], ["O", 0.9474, 0.6002, 0.867], ["O", 0.8539, 0.8371, 0.8668], ["O", 0.8788, 0.2757, 0.512]]}, "run_times": ["r²SCAN and HSE06 on the channel's crystal in our DFT code (4 atoms): 11 s on 16 vCPUs (Intel Xeon).", "melt and quench of the insulator on the channel with PET-MAD, 10 runs (291 atoms): 898 to 1,803 s each on 16 vCPUs (AMD EPYC, Intel Xeon).", "r²SCAN relaxation of the stack in our DFT code, 10 runs (381 atoms): 363 to 919 s each on 16 vCPUs (AMD EPYC, Intel Xeon).", "melt, quench and vibrations of the glass with PET-MAD, on its energy's gradient, 6 runs (97 atoms): 3,360 to 3,659 s each on 4 vCPUs (AMD EPYC).", "r²SCAN relaxation of the glass in our DFT code, 6 runs (97 atoms): 145 to 357 s each on 16 vCPUs (AMD EPYC).", "levels of the glass in our DFT code, once with HSE06 and twice with dielectric-dependent PBE0, 6 runs (97 atoms): 196 to 452 s each on 16 vCPUs (AMD EPYC, Intel Xeon)."]}